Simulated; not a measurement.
{"formula": "Fe3V2P6O24Te", "space_group": "P1", "property": "effective masses", "method": {"name": "r²SCAN+U without spin–orbit coupling or phonons, as the bare bands' conductivity masses, averaged over each edge's carriers at 300 K", "program": "The DFT code and BoltzTraP2 26.3.1", "known_error": "Our tests don't cover masses that fail their checks, or that are from a gap under 0.1 eV."}, "notes": ["Values are capped at 50 mₑ. A heavier mass is only rough, and the interpolation's noise can make it far too light.", "These masses can depend strongly on the U, and with the same U two codes differed by a quarter in one of our tests. Real carriers in such a crystal may hop as small polarons, which are left out.", "The remaining notes are on the crystal's structure and ground state.", "In our tests on oxides, the gap in r²SCAN with a U missed measured ones by 0.5 eV on average, and was about as often too wide as too narrow.", "r²SCAN+U can choose the wrong magnetic order, or give one to a crystal that really has none.", "With a U, an order of the d orbitals can distort a crystal far more than it really does."], "caution": "Some of these results are doubtful; see the notes after them.", "structure": {"cell": {"a": 8.344, "b": 8.354, "c": 8.39, "alpha": 62.43, "beta": 62.47, "gamma": 62.59}, "sites": [["Fe", "1a", 0, 0, 0], ["Fe", "1a", 0.2081, 0.2082, 0.2054], ["Fe", "1a", 0.507, 0.5088, 0.5078], ["V", "1a", 0.3565, 0.3575, 0.3556], ["V", "1a", 0.857, 0.8583, 0.8544], ["P", "1a", 0.1086, 0.8036, 0.3995], ["P", "1a", 0.3005, 0.6074, 0.9238], ["P", "1a", 0.3994, 0.1102, 0.8009], ["P", "1a", 0.6066, 0.9247, 0.2982], ["P", "1a", 0.802, 0.4001, 0.1076], ["P", "1a", 0.9243, 0.3019, 0.6054], ["O", "1a", 0.0475, 0.8367, 0.2403], ["O", "1a", 0.1059, 0.7604, 0.917], ["O", "1a", 0.1208, 0.2773, 0.4489], ["O", "1a", 0.1682, 0.9646, 0.3663], ["O", "1a", 0.241, 0.0476, 0.8321], ["O", "1a", 0.2638, 0.6071, 0.4276], ["O", "1a", 0.2743, 0.4491, 0.1172], ["O", "1a", 0.364, 0.1695, 0.9619], ["O", "1a", 0.3824, 0.5359, 0.7568], ["O", "1a", 0.427, 0.2669, 0.6057], ["O", "1a", 0.435, 0.6833, 0.9253], ["O", "1a", 0.45, 0.1198, 0.2717], ["O", "1a", 0.5336, 0.7587, 0.375], ["O", "1a", 0.6005, 0.9448, 0.7879], ["O", "1a", 0.6045, 0.4263, 0.2631], ["O", "1a", 0.6814, 0.9228, 0.4347], ["O", "1a", 0.7597, 0.3812, 0.5305], ["O", "1a", 0.7614, 0.9183, 0.1047], ["O", "1a", 0.7897, 0.6016, 0.9427], ["O", "1a", 0.8351, 0.242, 0.0446], ["O", "1a", 0.9179, 0.1064, 0.7575], ["O", "1a", 0.922, 0.4368, 0.6823], ["O", "1a", 0.9419, 0.7911, 0.5993], ["O", "1a", 0.9619, 0.3647, 0.1694], ["Te", "1a", 0.7017, 0.7045, 0.7027]], "relaxed_in": "r²SCAN+U (U = 2.5 eV on Fe and 1 eV on V)", "starting_structure": "a calculated one from the Materials Project"}, "values": {"electron_mass_mₑ": null, "hole_mass_mₑ": null}, "ground_state": {"method": "r²SCAN+U", "program": "dft", "energy_above_hull_meV_per_atom": 77, "magnetic_order": "antiferromagnetic", "kind_of_order_is_decided_in_this_method": false}, "notes_on_the_results": {"notes": ["Carrier masses, by BoltzTraP2 on the DFT code's bands in r²SCAN+U without spin–orbit coupling, whose gap is 0.06 eV. They are averaged over the carriers in all of a band edge's valleys at 300 K, with one relaxation time. The figures in these notes are only a guide, and aren't given as values.", "Electrons: 120 mₑ along a, 610 at 18° from the normal to the ac plane and 9900 normal to the ab plane, with a harmonic mean of 290. Their density-of-states mass, with all bands and valleys, is 16.7 mₑ. At the edge's own wavevector, the next band of its spin lies 0.78 eV higher. Among the states within 0.1 eV of the edge, that vertical distance falls to about 0.77 eV.", "Holes: 64 mₑ at 19° from a, 190 at 12° from [1−10] and 24000 normal to the ab plane, with a harmonic mean of 140. Their density-of-states mass, with all bands and valleys, is 13.8 mₑ. At the edge's own wavevector, the next band of its spin lies 0.50 eV lower. Among the states within 0.1 eV of the edge, that vertical distance falls to about 0.47 eV.", "The magnetic cell is twice as large as the crystal's primitive cell. That folds the bands, so the next band can be the same one, brought from another wavevector.", "With a gap under 0.1 eV the masses are unsure, since a slight error in the levels could close it, or change a light mass greatly.", "The remaining notes are on the crystal's structure and ground state.", "The crystal's structure is within 0.1 Å of space group R3.", "The crystal's relaxation began in space group R3 with 36 atoms in the primitive cell, and didn't keep that symmetry.", "The magnetic order is undecided, since the lowest states are too close to rank with confidence.", "The ground state's band edges weren't searched for again with spin–orbit coupling, so its gap with that may be too wide."]}, "run_times": {"this_property": ["r²SCAN+U single point with band energies, 7 runs (72 atoms, 108 k-points, spin-polarised): from 3.7 min (bands at 1 k-point) to 12 min (bands at 160 k-points) on 16 vCPUs (AMD EPYC), summing to 55 min.", "BoltzTraP2, band interpolation and Boltzmann transport (72 atoms, 6 bands, 38 irreducible k-points): 3 s on 4 vCPUs (AMD EPYC).", "Together these used 15 vCPU-hours."]}}